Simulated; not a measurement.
{"formula": "Ga4SnS7", "space_group": "Pc", "property": "point defect", "of": {"defect": "F on S's site", "site": ["S", "2a", 0.3629, 0.4198, 0.6924]}, "method": {"name": "HSE06 supercell at one k-point, with the atoms held where r²SCAN left them after a search in PBEsol, and corrected for its size", "program": "VASP 6.6.1, with our DFT code for the band gap and the permittivities, and pydefect 0.10.1 for the correction"}, "notes": ["Only the nearest neighbours are listed, so longer bonds may be left out.", "The remaining notes are on the crystal's structure and ground state.", "The gap in r²SCAN is typically 20 to 30% too narrow, by our tests."], "caution": "Some of these results are doubtful; see the notes after them.", "values": {"host_band_gap_eV": 3.24, "stable_charges": [1, -1, -3], "transition_levels": [{"charges": "+1/-1", "above_valence_band_eV": 2.22, "below_conduction_band_eV": 1.02}, {"charges": "-1/-3", "above_valence_band_eV": 2.93, "below_conduction_band_eV": 0.31}]}, "structure": {"cell": {"a": 7.31, "b": 6.42, "c": 12.515, "beta": 106.36}, "sites": [["Ga", "2a", 0, 0.0605, 0], ["Ga", "2a", 0.2491, 0.4251, 0.508], ["Ga", "2a", 0.3703, 0.2469, 0.2424], ["Ga", "2a", 0.5044, 0.0726, 0.0022], ["Sn", "2a", 0.8489, 0.3677, 0.1984], ["S", "2a", 0.0916, 0.0642, 0.1915], ["S", "2a", 0.2163, 0.2435, 0.9294], ["S", "2a", 0.3629, 0.4198, 0.6924], ["S", "2a", 0.4771, 0.2628, 0.4367], ["S", "2a", 0.6029, 0.0608, 0.1935], ["S", "2a", 0.7325, 0.2586, 0.9565], ["S", "2a", 0.9626, 0.2702, 0.4358]], "relaxed_in": "r²SCAN", "starting_structure": "a measured one from the Crystallography Open Database"}, "ground_state": {"method": "r²SCAN", "program": "our DFT code", "energy_above_hull_meV_per_atom": 0, "magnetic_order": "none"}, "notes_on_the_results": {"notes": ["Charges from +1 to −3 were calculated, in a supercell of 48 atoms whose images lie 9.7 Å apart. There, at one mean-value k-point, away from Γ, VASP relaxed 22 defect structures with PBEsol, and then, with r²SCAN, the best at each charge that the defect held. A relaxation stops, often at its first step in the second functional, once it is predicted to gain under 4 meV more in the first or 8 meV in the second, and that gain is counted. One that runs out of steps may have up to 50 meV left. The size correction (after Kumagai and Oba) uses a static permittivity of 8 to 21 by axis. Of three sites it is on the one that is lowest at a charge of +1, by 0.30 and 1.01 eV in PBEsol. Its other charges were started only there, and on another site its levels may differ. Of the seven sites that S has, only three were calculated.", "VASP then ran HSE06 on five of the defect's structures and on the perfect cell, with the atoms held. Those are the states that were stable in r²SCAN or might become so, and the hybrid hasn't tested any other charge. The valence-band top is the perfect cell's highest level, moved by r²SCAN's step from its k-point to the true top, and the gap of 3.2 eV is HSE06's by our DFT code. These values leave out spin–orbit coupling, which hardly changes the ground state's gap.", "As the Fermi level rises through the gap, the defect's charge goes from +1 to −1, then −3. (+1/−1) lies 2.22 eV above the valence-band top and 1.02 eV below the conduction-band bottom. It takes more than one electron at once (negative U), and there the charge 0 lies 0.34 eV higher. (−1/−3) lies 2.93 eV above the valence-band top and 0.31 eV below the conduction-band bottom. It takes more than one electron at once (negative U), and there the charge −2 lies 0.14 eV higher.", "Counting from the valence-band top, the study from r²SCAN's energies, in the same gap, has (+1/−1) at 2.11 eV; (−1/−3) at 2.88 eV.", "At a charge of +1, it has 2 Ga at 1.97 Å, where S had 2 Ga at 2.22 Å, and lies 0.7 Å off the site. At a charge of −1, it has 1 Ga at 1.97 Å and 1 Sn at 2.26 Å, where S had 2 Ga at 2.22 Å (of which 1 Ga is now 3.15 Å away), and lies 1.9 Å off the site, and one Ga atom has moved 0.7 Å towards the defect's site. At a charge of −3, it has 1 Ga at 2.12 Å and 1 Sn at 2.13 Å, where S had 2 Ga at 2.22 Å (of which 1 Ga is now 2.88 Å away), and lies 1.9 Å off the site, and one Ga atom has moved 1.3 Å towards the defect's site.", "At a charge of −1 and −3 at least one starting structure didn't settle, or rearranged the whole cell, and is left out.", "HSE06 often makes so wide a gap too narrow, by a few tenths of an eV or, in the widest, by over 2 eV, so levels may lie further from one edge or both than is given, and one just inside the true gap may be missed."], "on_the_method": {"known_error": "Twenty donors' levels were 0.13 eV from measured ones on average, but the eight deeper than 0.1 eV were 0.3 off and the worst 1.2."}}, "run_times": {"this_property": ["Our DFT code, r²SCAN single point (24 atoms, 24 k-points): 23 s on 4 vCPUs (AMD EPYC).", "Our DFT code, HSE06 single point with band energies (24 atoms, 24 k-points, bands at 2 k-points): 3.1 min on 32 vCPUs (AMD EPYC).", "Our DFT code, r²SCAN single point with band energies (24 atoms, 36 k-points, bands at 4 k-points): 13 s on 16 vCPUs (AMD EPYC).", "Our DFT code, r²SCAN DFPT Γ-point phonons, permittivity and Born charges with their ground state (24 atoms, 36 k-points, further k-points of its own for the field's response): 2.8 min on 16 vCPUs (AMD EPYC).", "pydefect, finite-size charge corrections, 27 runs: 2 to 3 s each on 4 vCPUs, summing to 59 s.", "Its runs, timed or not, include those on the perfect crystal, and the semilocal search for the defect's structures."]}}